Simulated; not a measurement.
{"formula": "CaGa2O4", "space_group": "P2_1/c", "property": "point defect", "of": {"defect": "Li on Ca's site", "site": ["Ca", "4e", 0.4615, 0.236, 0.1468]}, "method": {"name": "DD-RSH-CAM supercell at one k-point, with the atoms held where r²SCAN left them after a search in PBEsol, and corrected for its size", "program": "VASP 6.6.1, with our DFT code for the band gap and the permittivities, and pydefect 0.10.1 for the correction", "known_error": "Four deep acceptors' levels were 0.4 to 1.2 eV deeper than measured."}, "notes": ["This Li has no valence electron left to give once the defect's charge is −1, so at +3 the further holes are on the host's atoms. Only the nearest neighbours are listed, so longer bonds may be left out.", "The remaining notes are on the crystal's structure and ground state.", "The gap in r²SCAN is typically 20 to 30% too narrow, by our tests."], "caution": "Some of these results are doubtful; see the notes after them.", "values": {"host_band_gap_eV": 6.8, "stable_charges": null, "transition_levels": [{"charges": "+3/+2", "above_valence_band_eV": 1.51, "below_conduction_band_eV": 5.29}, {"charges": "+2/0", "above_valence_band_eV": null, "below_conduction_band_eV": null}, {"charges": "0/-1", "above_valence_band_eV": 2.59, "below_conduction_band_eV": 4.22}]}, "structure": {"cell": {"a": 7.967, "b": 8.807, "c": 10.588, "beta": 94.86}, "sites": [["Ca", "4e", -0.0009, 0.2127, 0.1297], ["Ca", "4e", 0.4615, 0.236, 0.1468], ["Ga", "4e", 0.1749, 0.554, 0.1392], ["Ga", "4e", 0.2356, 0.059, 0.3698], ["Ga", "4e", 0.2898, 0.6096, 0.6177], ["Ga", "4e", 0.3011, 0.0951, 0.8907], ["O", "4e", 0.029, 0.5285, 0.825], ["O", "4e", 0.1362, 0.7426, 0.0702], ["O", "4e", 0.2085, 0.0703, 0.044], ["O", "4e", 0.2317, 0.2454, 0.2856], ["O", "4e", 0.2753, 0.0848, 0.5411], ["O", "4e", 0.2752, 0.587, 0.303], ["O", "4e", 0.3723, 0.5633, 0.7819], ["O", "4e", 0.4871, 0.6639, 0.5525]], "relaxed_in": "r²SCAN", "starting_structure": "a measured one from the Crystallography Open Database"}, "ground_state": {"method": "r²SCAN", "program": "our DFT code", "energy_above_hull_meV_per_atom": 1, "magnetic_order": "none"}, "notes_on_the_results": {"notes": ["Charges from +3 to −1 were calculated, in a supercell of 112 atoms whose images lie 11.9 Å apart. There, at one mean-value k-point, away from Γ, VASP relaxed 17 defect structures with PBEsol, and then, with r²SCAN, the best at each charge that the defect held. A relaxation stops, often at its first step in the second functional, once it is predicted to gain under 4 meV more in the first or 8 meV in the second, and that gain is counted. One that runs out of steps may have up to 50 meV left. The size correction (after Kumagai and Oba) uses a static permittivity of 9.2 to 11.5 by axis. Of two sites it is on the one that is lowest at a charge of −1, by 0.12 eV in PBEsol. Its other charges were started only there, and on another site its levels may differ.", "VASP then ran DD-RSH-CAM on five of the defect's structures and on the perfect cell, with the atoms held. Those are the states that were stable in r²SCAN or might become so, and the hybrid hasn't tested any other charge. The valence-band top is the perfect cell's highest level, moved by r²SCAN's step from its k-point to the true top, and the gap of 6.8 eV is DD-RSH-CAM's by our DFT code. DD-RSH-CAM's share of exact exchange falls from 100% at short range to 31% at long range, which is the inverse of the crystal's electronic permittivity, and is half way between at 0.4 Å.", "The study in r²SCAN has these doubts. The closed shell at a charge of +1 came out unstable beside a stable open one, from whose structure it wasn't started. So a lower form or spin of it may have been missed, and its energy and levels aren't settled. The hybrid ran only on its structures, so a level beside a charge of +1 isn't settled here either.", "As the Fermi level rises through the gap, the defect's charge seems to go from +3 to +2, then 0, then −1. (+3/+2) lies 1.51 eV above the valence-band top and 5.29 eV below the conduction-band bottom. (+2/0) isn't settled, and came out 2.11 eV above the valence-band top and 4.69 eV below the conduction-band bottom. It takes more than one electron at once (negative U), and there the charge +1 lies 0.56 eV higher. (0/−1) lies 2.59 eV above the valence-band top and 4.22 eV below the conduction-band bottom.", "Counting from the valence-band top, the study from r²SCAN's energies, in HSE06's gap of 4.9 eV, has (+3/+2) at 0.17 eV; (+2/0) at 0.68 eV; (0/−1) at 1.25 eV. That puts (+3/+2) 4.71 eV, (+2/0) 4.20 eV and (0/−1) 3.63 eV below HSE06's conduction-band bottom. Not all of that study's levels are settled.", "At a charge of −1, it has 3 O at 1.97 to 2.01 Å, where Ca had 6 O at 2.27 to 2.65 Å (of which 3 O are now 2.88 to 3.28 Å away), and lies 0.7 Å off the site. At a charge of 0, with one unpaired electron and 91% of the atoms' spin on two O, it has 3 O at 1.96 to 2.16 Å, where Ca had 6 O at 2.27 to 2.65 Å (of which 3 O are now 2.65 to 3.25 Å away), and lies 0.6 Å off the site. At a charge of +2, with one unpaired electron and 70% of the atoms' spin on one O, it has 3 O at 1.93 to 2.00 Å, where Ca had 6 O at 2.27 to 2.65 Å (of which 3 O are now 2.73 to 3.60 Å away), and lies 0.8 Å off the site, and one O atom has moved 2.0 Å off its site, and two O have formed a bond of 1.36 Å. At a charge of +3, it has 3 O at 1.96 to 2.10 Å, where Ca had 6 O at 2.27 to 2.65 Å (of which 3 O are now 2.85 to 3.17 Å away), and lies 0.9 Å off the site, and one O atom has moved 2.1 Å off its site, and two O have formed a bond of 1.42 Å.", "At a charge of +2, DD-RSH-CAM leaves a force of 2.7 eV/Å, net of any in the perfect cell, on an atom, so that state might gain up to some tenths of an eV by relaxing.", "In the study in r²SCAN, the last hole at a charge of +3 is bound hardly more deeply, if at all, than one that traps itself in the perfect crystal, which gains 1.22 eV with its self-interaction avoided. So it may belong or pass to the host, and that charge may not be stable. In our tests on nine oxides of Zn, Cd or main-group metals, DD-RSH-CAM's gap was always wider than the measured one, by 0.7 eV on average. So this gap may be too wide, and levels may lie nearer one edge or both than is given.", "Another form of this crystal is 3 meV per atom lower, so this one may be unstable to a distortion that this supercell can't hold."]}, "run_times": {"this_property": ["Our DFT code, r²SCAN DFPT permittivity and Born charges with their ground state (56 atoms, 18 k-points, further k-points of its own for the field's response): 92 s on 16 vCPUs (AMD EPYC).", "Our DFT code, RPA@r²SCAN dielectric matrix at one q-point with its ground state (56 atoms, 1 k-point, 3,088 empty bands, 100 eV screening cutoff): 3.1 min on 16 vCPUs (AMD EPYC).", "Our DFT code, DD-RSH-CAM single point (56 atoms, 8 k-points): 4.3 min on 32 vCPUs (AMD EPYC).", "Our DFT code, r²SCAN single point (56 atoms, 18 k-points): 14 s on 16 vCPUs (AMD EPYC).", "Our DFT code, HSE06 single point (56 atoms, 8 k-points): 2.6 min on 32 vCPUs (AMD EPYC).", "Our DFT code, r²SCAN single point with band energies (56 atoms, 36 k-points, bands at 4 k-points): 22 s on 16 vCPUs (AMD EPYC).", "Our DFT code, r²SCAN DFPT Γ-point phonons, permittivity and Born charges with their ground state (56 atoms, 18 k-points, further k-points of its own for the field's response): 12 min on 16 vCPUs (AMD EPYC).", "pydefect, finite-size charge corrections, 22 runs: 2 to 4 s each on 4 vCPUs (AMD EPYC), summing to 52 s.", "Its runs, timed or not, include those on the perfect crystal, and the semilocal search for the defect's structures."]}}